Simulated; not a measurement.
{"formula": "SrMn2S4", "space_group": "Fdd2", "property": "magnetic ground state among collinear orders", "method": {"name": "r²SCAN", "program": "dft", "known_error": "On insulators without a U in our tests, it told rightly whether a magnet has a net moment or is an antiferromagnet in 124 of 135, missed measured ordered moments by 0.4 μB on average, and gave an order to 9 of 22 that really have none. Its competing phases and elements may have used one too. Put on one zero, their energies agreed within 0.13 meV per atom in nine of ten, but about one magnetic run in fifty ended in another state."}, "notes": ["The moments are spins alone, and a site's is that within a sphere whose radius is about 0.4 of its atom's shortest bond.", "A label such as S2 counts that element's sites, in the structure's order."], "caution": "Some of these results are doubtful; see the notes after them.", "structure": {"cell": {"a": 11.177, "b": 14.021, "c": 7.877}, "sites": [["Sr", "8a", 0, 0, 0], ["Mn", "16b", 0.0977, 0.0984, 0.5883], ["S", "16b", 0.0503, 0.1249, 0.305], ["S", "16b", 0.111, 0.4172, 0.1168]], "relaxed_in": "r²SCAN", "starting_structure": "a calculated one from the Alexandria database"}, "values": {"magnetic_order": "antiferromagnetic", "kind_of_order_is_decided_in_this_method": true, "net_moment_μB_per_formula_unit": 0.0, "site_moments_μB": {"Mn": [3.57, -3.57], "S2": [0.05, -0.05]}, "list_of_orders": [{"order": "the ground state's order (spins opposed in all of the Mn–Mn pairs at 3.51 Å, all at 3.58 Å and all at 5.42 Å)", "energy_meV_per_magnetic_atom": -53}, {"order": "spins opposed in half of the Mn–Mn pairs at 3.51 Å, all at 3.58 Å and all at 5.42 Å", "energy_meV_per_magnetic_atom": -43}, {"order": "spins opposed in all of the Mn–Mn pairs at 3.51 Å, none at 3.58 Å and none at 5.42 Å", "energy_meV_per_magnetic_atom": -42}, {"order": "spins opposed in half of the Mn–Mn pairs at 3.51 Å, all at 3.58 Å and none at 5.42 Å", "energy_meV_per_magnetic_atom": -41}, {"order": "parallel spins", "energy_meV_per_magnetic_atom": 0}]}, "ground_state": {"method": "r²SCAN", "program": "dft", "energy_above_hull_meV_per_atom": 40}, "notes_on_the_results": {"notes": ["By their coarse meshes of k-points, the list's energies can be several meV off.", "Spins are opposed in all of the Mn–Mn pairs at 3.50 Å and in all at 3.52 Å. The spins form alternating (011) layers, 1.4 to 2.1 Å apart.", "This is the lowest state found from ten collinear starts. The list's distances and energies, per Mn, are from rougher runs with fewer k-points, on the structure relaxed from parallel spins. With the two compared states relaxed and with the full k-points, this state lies 56 meV per Mn below parallel spins. The list leaves out further states, from −32 up.", "Without a U, the gap in r²SCAN of a compound with moments on an open d shell can be several times too narrow."]}}